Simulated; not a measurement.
{"formula": "SrZrO3", "space_group": "I4/mcm", "property": "orbital make-up of the electronic states", "method": {"name": "r²SCAN, with Löwdin's projections of the states", "program": "our DFT code", "known_error": "In our tests on 61 crystals, our DFT code and VASP agreed within 0.05 eV on a centre and 1 point on a share nine times in ten, but another choice of orbitals often changes a share by 10 to 60% of itself, and typically moves a centre by 0.1 eV, or by 0.3 for an early metal's d and 0.7 for a metal's p."}, "notes": ["Our DFT code projects the states on free atoms' orbitals, made orthogonal by Löwdin's method, and our own script averages over energy, so counts and shares are approximate.", "A shell's centre is the mean energy of the middle 80% of its filled states, over all its element's atoms, and its marks are the means around their 10% and 90% points. Its count includes its share of the bonds, so a formally empty shell has one too.", "What a shell has below the lowest energy that is counted, as in the 2s bands of N, O and F, is left out, so its count can be short.", "Energies are from the valence-band top, and states are counted down to −12 eV. A shell may have gaps between its marks, so its centre is a mean and needn't be a level. Weight in a distant band can pull a mark far out, and the centre too.", "The shares of the highest filled and the lowest empty state are means over any states that are degenerate with them. Those within 0.3 eV can differ, since a flatter band nearby can outweigh that state.", "The rest of the states lies in shells that aren't named, such as most elements' outer s, or in no orbital, as between the atoms. Most metals' empty p shells aren't projected on, so their neighbours' counts and shares take in part of that weight.", "The empty d shell of Sr is projected on for the shares, and not for the counts.", "The d shell of Sr is wide enough to take in part of the neighbours' states, so its weight in the filled states can be too high.", "The remaining notes are on the crystal's structure and ground state.", "A real form can lie above another if it is made at high pressure or temperature. DFT can also misrank two forms, as r²SCAN puts rutile above anatase, and hcp Co above bcc.", "The gap in r²SCAN is typically 20 to 30% too narrow, by our tests."], "values": {"filled_shells": {"Zr 4d": {"electrons_per_atom": 1.8, "centre_eV": -2.66, "lower_mark_eV": -3.5, "upper_mark_eV": -1.4}, "O 2p": {"electrons_per_atom": 5.1, "centre_eV": -1.57, "lower_mark_eV": -3.2, "upper_mark_eV": -0.3}}, "shares_within_0.3_eV_of_the_valence_band_top_percent": {"O 2p": 95, "Sr 4d": 2, "Zr 4d": 1, "the rest": 2}, "shares_within_0.3_eV_of_the_conduction_band_bottom_percent": {"Zr 4d": 88, "Sr 4d": 7, "O 2p": 4, "the rest": 1}, "shares_of_the_highest_filled_state_percent": {"O 2p": 96, "Sr 4d": 4, "the rest": 1}, "shares_of_the_lowest_empty_state_percent": {"Zr 4d": 87, "Sr 4d": 9, "O 2p": 3}}, "structure": {"cell": {"a": 5.771, "c": 8.358}, "sites": [["Sr", "4b", 0, 0.5, 0.25], ["Zr", "4c", 0, 0, 0], ["O", "4a", 0, 0, 0.25], ["O", "8h", 0.192, 0.692, 0]], "relaxed_in": "r²SCAN", "starting_structure": "a calculated one from the Materials Project"}, "ground_state": {"method": "r²SCAN", "program": "our DFT code", "energy_above_hull_meV_per_atom": 10, "magnetic_order": "none"}, "notes_on_the_results": {"notes": ["The remaining notes are on the crystal's structure and ground state.", "The crystal lies 10 meV per atom above another structure of this formula, a measured one (COD 1528398) in space group Pnma."]}, "run_times": {"this_property": ["Our DFT code, r²SCAN single point with density of states, 2 runs (10 atoms, 6×6×6 k-mesh, 13×13×13 k-mesh for the density of states): 6 s each on 16 vCPUs (AMD EPYC).", "Of these, the runs added for the analysis of the shells used 96 vCPU-seconds.", "Of these, the runs added for the analysis of the band edges used 96 vCPU-seconds."]}}